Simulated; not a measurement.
{"series": "A molecule breaks one of a surface atom's bonds (the etchant: F₂; the proton's relay: none; the surface: Si(100)-(2×1), with one F on each dimer atom; the site: 1; the atom's end groups: F; the atom's bonds to the solid: 3; the dopant: P; the kind of bond: one to the solid)", "what_changes": "the bond", "about": "These values are gathered from the members' own records, and the series may have further members that aren't given here. A pair of members is compared in the methods that have both. The methods disagree on it if two put it in opposite orders, each by more than any stated margin, and it's otherwise too close to tell if one is within that margin. Signs are counted likewise. A percentage is null where the mean size is within the margin. Agreement between methods doesn't show that they're right.", "quantities": [{"quantity": "the reaction energy, in eV", "methods_and_checks": ["Plane-wave PAW DFT on slabs in VASP 6.6.1, with no zero-point terms. A learned potential proposed the structures, r²SCAN+rVV10 converged them, and any other method is a single point on those. Where 17 saddles from the same search were set against experiments, mostly for small molecules on silicon and metals, r²SCAN+rVV10's energy from the gas was off by 0.38 eV on average (70% of their mean size), and too low in 16. Against seven measured activation energies of eliminations from silanes, halodisilanes and germanes in the gas, r²SCAN+rVV10 with zero-point terms was off by 0.18 eV on average (8%), and missed our mark on the changes between like reactions (0.28 eV off, or about 100% of their mean size). On those molecules ωB97M-V (7%) and CCSD(T) (5%) met our marks. The highest step of one atom's removal didn't predict the measured activation energies of eight whole etches of Si and SiO₂, and missed our mark. Three of those, all by halogens or their atoms, had a stage for which no path to a stable product was found, and the other five were off by 0.8 eV on average (about 80%). These checks, and any counts of repeated searches, are from calculations in our DFT code, another code. The quickest 26 of 28 steps that were searched afresh in both codes had the same sort of outcome, though in one a search found only a part of the path. Their r²SCAN+rVV10 barriers and other energies differed by a mean 0.018 eV (under 2%), and by at most 0.05 eV but for two reaction energies (0.13 and 0.28 eV), whose searches probably found different products. The other 2 weren't compared. RPBE has no dispersion term, so can put a state that dispersion binds, as it does a large adsorbed molecule, far too high. The methods' agreement is therefore also counted without it."], "members": [{"member": "to *Si (a back bond)", "note": "Its own record lists a doubt. A search for the etchant's first reaction there has a record of its own.", "r²SCAN+rVV10": -7.19, "HSE06-D3(BJ)": -6.84, "rev-vdW-DF2": -6.75, "RPBE": -6.1}, {"member": "to *SiF (a dimer bond)", "note": "Its own record lists a doubt.", "r²SCAN+rVV10": -8.4, "HSE06-D3(BJ)": -8.07, "rev-vdW-DF2": -7.85, "RPBE": -7.12}], "agreement": {"margin": 0.03, "all methods but RPBE": {"on_each_member's_sign": {"agree": 2, "disagree": 0}, "on_each_pair's_order": {"agree": 1, "disagree": 0}}, "all methods": {"on_each_member's_sign": {"agree": 2, "disagree": 0}, "on_each_pair's_order": {"agree": 1, "disagree": 0}}, "HSE06-D3(BJ) against r²SCAN+rVV10": {"on_each_member's_sign": {"agree": 2, "disagree": 0}, "on_each_pair's_order": {"agree": 1, "disagree": 0}, "mean_difference": 0.34, "mean_absolute_difference_as_percent_of_the_mean_size": 4.4, "mean_absolute_difference_in_changes_between_members_as_percent_of_their_mean_size": 1.7}, "rev-vdW-DF2 against r²SCAN+rVV10": {"on_each_member's_sign": {"agree": 2, "disagree": 0}, "on_each_pair's_order": {"agree": 1, "disagree": 0}, "mean_difference": 0.495, "mean_absolute_difference_as_percent_of_the_mean_size": 6.4, "mean_absolute_difference_in_changes_between_members_as_percent_of_their_mean_size": 9.1}, "RPBE against r²SCAN+rVV10": {"on_each_member's_sign": {"agree": 2, "disagree": 0}, "on_each_pair's_order": {"agree": 1, "disagree": 0}, "mean_difference": 1.19, "mean_absolute_difference_as_percent_of_the_mean_size": 15.2, "mean_absolute_difference_in_changes_between_members_as_percent_of_their_mean_size": 15.7}}}]}